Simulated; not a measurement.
{"formula": "CsInCl3", "space_group": "I4/m", "property": "the gap and the moments in a hybrid functional", "method": {"name": "a hybrid functional, starting from the crystal as relaxed in r²SCAN+rVV10", "program": "dft", "settings": {"hybrid": "r2SCAN0"}, "run_in": "r²SCAN0", "as_run": ["The DFT code calculated the crystal as relaxed in r²SCAN+rVV10, with no atom moved, in r²SCAN0, which has 25% exact exchange at every range, with the rest of exchange and correlation from r²SCAN."], "in_general": "Bands and any moments are made self-consistent in the hybrid from the ground state's magnetic order, with atoms held and without spin–orbit coupling. The less a crystal screens, the more exact exchange it needs. In our tests against 125 nonmagnetic solids' measured gaps, HSE06 was mostly nearer where PBE0 gave under 5 eV, which averaged 0.5 too wide. PBE0 was nearer above. Beyond 6.5 eV both fell short. The DFT code gives the levels and the moments, and our own scripts find the band edges among them."}, "notes": ["The DFT code calculated the crystal as relaxed in r²SCAN+rVV10, with no atom moved, in r²SCAN0, which has 25% exact exchange at every range, with the rest of exchange and correlation from r²SCAN."], "values": {"band_gap_by_r²SCAN0_in_eV": 3.42}, "structure": {"cell": {"a": 16.86, "c": 10.983}, "sites": [["Cs", "4d", 0, 0.5, 0.25], ["Cs", "16i", 0.1095, 0.2113, 0.2206], ["In", "2a", 0, 0, 0], ["In", "2b", 0, 0, 0.5], ["In", "8h", 0.0915, 0.6927, 0], ["In", "8h", 0.2451, 0.4165, 0], ["Cl", "4e", 0, 0, 0.2704], ["Cl", "8h", 0.048, 0.8358, 0], ["Cl", "8h", 0.0513, 0.3523, 0], ["Cl", "8h", 0.1368, 0.5521, 0], ["Cl", "8h", 0.2349, 0.7394, 0], ["Cl", "8h", 0.3631, 0.5619, 0], ["Cl", "16i", 0.0929, 0.698, 0.2328]], "relaxed_in": "r²SCAN+rVV10", "starting_structure": "a calculated one from the Open Quantum Materials Database"}, "notes_on_the_results": {"notes": ["Band gap (r²SCAN0): 3.42 eV, indirect, from the zone-boundary point k = (0.5, 0.5, 0) to the zone-boundary point k = (0.5, 0, 0.5). The least direct gap is 3.53 eV, at the zone-boundary point k = (0.5, 0, 0.5). r²SCAN+rVV10's own gap is 2.09 eV, and its least direct gap is 2.20 eV. Here k is in the reciprocal axes of the conventional cell."]}, "run_times": {"this_calculation": ["r²SCAN0 single point with band energies (50 atoms, 3 k-points, bands at 4 k-points): 3.1 min on 32 vCPUs (Intel Xeon)."]}}